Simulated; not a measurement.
{"formula": "Ba4CrPa3O12", "space_group": "Im-3m", "property": "magnetic ground state among collinear orders", "method": {"name": "r²SCAN", "program": "dft", "known_error": "On compounds of Ce, Yb and the actinides in our tests, it told rightly whether a magnet has a net moment or is an antiferromagnet in 29 of 41, and gave moments to 30 of 43 that have no magnetic order. Its competing phases and elements may have used any of our builds. Put on one zero, their energies agreed within 0.13 meV per atom in nine of ten, but about one magnetic run in fifty ended in another state."}, "notes": ["The moments are spins alone, and a site's is that within a sphere whose radius is about 0.4 of its atom's shortest bond.", "The values with spin–orbit coupling rest on a further run, with no atom moved and the spins started along c. All the others leave it out.", "Few compounds of Pa have been made, so a missing competing phase is likelier than usual.", "A partly filled 5f shell has several states in r²SCAN, and a calculation can end in one that is up to 0.1 eV per atom above the lowest, with another gap and another ranking of the magnetic orders.", "The moments on protactinium are the spins alone, without the orbital moment, which opposes the spin and is usually as large or larger. The real moments on protactinium, and their order, may be quite different, or they may vanish.", "Without a U, r²SCAN can turn an insulating oxide or halide with moments into a metal.", "r²SCAN can give a metal moments that are too large, or that the real one lacks, and can choose the wrong order.", "r²SCAN puts the magnetic metals Cr, Fe and Co too low in energy beside many of their compounds, so this crystal's energy above the hull may be too high."], "caution": "Some of these results are doubtful; see the notes after them.", "values": {"magnetic_order": "ferrimagnetic", "kind_of_order_is_decided_in_this_method": false, "net_moment_μB_per_formula_unit": 1.0, "magnetisation_T": 0.035, "site_moments_μB": {"Cr": 2.54, "Pa": -0.48}, "spin_polarisation_at_fermi_level_percent": -100, "whole_band_gap_of_the_insulating_spin_eV": 3.07, "with_spin_orbit": {"sizes_of_spin_moments_μB": {"Cr": 2.53, "Pa": 0.44}, "net_spin_moment_μB_per_formula_unit": 1.13}, "without_it_on_the_same_k_points": {"sizes_of_spin_moments_μB": {"Cr": 2.54, "Pa": 0.48}, "net_spin_moment_μB_per_formula_unit": 1.0}, "list_of_orders": [{"order": "the ground state's order (spins opposed in all of the Cr–Pa pairs at 4.35 Å and none of the Pa–Pa pairs at 4.35 Å)", "energy_meV_per_magnetic_atom": -2.1}, {"order": "parallel spins", "energy_meV_per_magnetic_atom": 0}, {"order": "spins opposed in 2/3 of the Cr–Pa pairs at 4.35 Å and 2/3 of the Pa–Pa pairs at 4.35 Å", "energy_meV_per_magnetic_atom": 0.5}, {"order": "spins opposed in all of the Cr–Pa pairs at 4.35 Å and all of the Pa–Pa pairs at 4.35 Å", "energy_meV_per_magnetic_atom": 4.3}]}, "structure": {"cell": {"a": 8.696}, "sites": [["Ba", "8c", 0.25, 0.25, 0.25], ["Cr", "2a", 0, 0, 0], ["Pa", "6b", 0, 0.5, 0.5], ["O", "12d", 0.25, 0, 0.5], ["O", "12e", 0.2408, 0, 0]], "relaxed_in": "r²SCAN", "starting_structure": "a calculated one from the Alexandria database"}, "ground_state": {"method": "r²SCAN", "program": "dft", "energy_above_hull_meV_per_atom": 133}, "notes_on_the_results": {"notes": ["By their coarse meshes of k-points, the list's energies can be several meV off.", "The polarisation is averaged over about 0.1 eV, and is negative since it favours the minority spin.", "The magnetic order is undecided, since the lowest states are too close to rank with confidence. One of them has a net moment of 5.0 μB per formula unit, and the values are for another. Spins are opposed in all of the Cr–Pa pairs at 4.35 Å and in none of the Pa–Pa pairs at 4.35 Å. The pairs that O bridges at over 140° are Cr–O–Pa at 4.35 Å (180°), all opposed; and Pa–O–Pa at 4.35 Å (180°), all parallel.", "This is the lowest state found from 11 collinear starts. The list's distances and energies, per Cr or Pa atom, are from rougher runs with fewer k-points, on the structure relaxed from parallel spins. With the full k-points, and relaxed only where that promised a gain, this state lies 2.1 meV per Cr or Pa atom below parallel spins. Relaxing this order promised next to no gain, so its structure is the one to which the parallel start relaxed. The list leaves out further states, from +1.1 up.", "The ground state's Fermi level lies about 0.2 eV above a gap of about 2.5 eV, with 2 electrons between them for every 20 atoms. It is a half-metal, with its gap in the majority spin. r²SCAN puts the filled 5f levels of protactinium too high and the empty ones too low, which can close a gap, and then makes its magnetic order and spin polarisation unreliable."]}}